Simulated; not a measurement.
{"formula": "Hf5Fe6Al", "space_group": "Immm", "property": "Mössbauer parameters", "of": {"nucleus": "57Fe"}, "method": {"name": "r²SCAN", "program": "dft", "known_error": "In our tests its isomer shifts missed 37 measured ones by 0.07 mm/s on average, and its splittings were typically a quarter off, but far more in FeSi, FeP and FeSe and where d orbitals are nearly degenerate."}, "notes": ["The parameters are for atoms at rest. Velocities are for the γ ray of 14.41 keV. The splitting has the sign of eQVzz, for the excited level's tabulated quadrupole moment Q of +160 mb (Stone, IAEA, INDC(NDS)-0833, 2021). A site's number counts its element's sites in the structure's order.", "The isomer shift is against α-iron, at room temperature, from the density at the nucleus by a straight line that is fitted to the measured shifts of 37 sites.", "Spin–orbit coupling is left out, which can move the gradients at and beside Hf. In our tests it moved some heavy elements' by next to nothing, and Bi's in Bi₂Se₃ by over half.", "The remaining notes are on the crystal's structure and ground state.", "r²SCAN puts the magnetic metals Cr, Fe and Co too low in energy beside many of their compounds, so one that has been made can seem unstable, most of all where that element is among its competing phases."], "caution": "Some of these results are doubtful; see the notes after them.", "structure": {"cell": {"a": 4.341, "b": 6.168, "c": 13.073}, "sites": [["Hf", "2a", 0, 0, 0], ["Hf", "4i", 0, 0, 0.3417], ["Hf", "4j", 0.5, 0, 0.169], ["Fe", "4h", 0, 0.2523, 0.5], ["Fe", "8l", 0, 0.2499, 0.1663], ["Al", "2d", 0.5, 0, 0.5]], "relaxed_in": "r²SCAN", "starting_structure": "a guess, made by putting other elements into a known structure and scaling its cell"}, "values": {"sites": {"Fe1": {"isomer_shift_mm_per_s": -0.05, "quadrupole_splitting_mm_per_s": -0.18, "Vzz_1e21_V_per_m2": -0.98, "asymmetry": 0.8, "Vzz_axis": "along a"}, "Fe2": {"isomer_shift_mm_per_s": -0.1, "quadrupole_splitting_mm_per_s": -0.13, "Vzz_1e21_V_per_m2": -0.77, "asymmetry": 0.02, "Vzz_axis": "along its bonds to Al and Hf"}}, "mean_isomer_shift_mm_per_s": -0.08}, "ground_state": {"method": "r²SCAN", "program": "dft", "energy_above_hull_meV_per_atom": 143, "magnetic_order": "none"}, "notes_on_the_results": {"notes": ["At Fe1, a coarser mesh of k-points changes the quadrupole splitting by 0.01 mm/s.", "At Fe2, a coarser mesh of k-points changes the quadrupole splitting by 0.01 mm/s.", "By Löwdin's projections, Fe1's d orbitals hold 7.02 electrons, and dxy + dx²−y² − (dxz + dyz)/2 − dz² is −0.02, with z along the axis of Vzz; Fe2's d orbitals hold 6.99 electrons, and dxy + dx²−y² − (dxz + dyz)/2 − dz² is −0.01, with z along the axis of Vzz. These counts move charge from anions to cations, so they compare only between sites with like neighbours, and to about 0.03 electron. A positive imbalance makes Vzz more positive, but uneven p orbitals, which aren't counted, often outweigh it."]}, "run_times": {"this_property": ["r²SCAN single point with electric field gradients (12 atoms, 1,125 k-points): 35 s on 16 vCPUs (Intel Xeon).", "r²SCAN single point with electric field gradients (12 atoms, 480 k-points): 60 s on 4 vCPUs (Intel Xeon).", "r²SCAN single point (12 atoms, 480 k-points): 74 s on 4 vCPUs (Intel Xeon).", "Together these used 18 vCPU-minutes."]}}